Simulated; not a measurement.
{"formula": "BaSe", "space_group": "Fm-3m", "property": "point defect", "of": {"defect": "As on Se's site"}, "method": {"name": "HSE06 supercell at one k-point, with the atoms held where r²SCAN+rVV10 left them after a search in PBEsol, and corrected for its size", "program": "VASP 6.6.1, with our DFT code for the band gap and the permittivities, and pydefect 0.10.1 for the correction", "known_error": "Only two deep acceptors' levels were checked, which were 0.06 and 0.13 eV deeper than measured."}, "notes": ["Charges from +3 to −1 were calculated, in a supercell of 54 atoms whose images lie 14.0 Å apart. There, at one mean-value k-point, away from Γ, VASP relaxed 19 defect structures with PBEsol, and then, with r²SCAN+rVV10, the best at each charge that the defect held. A relaxation stops, often at its first step in the second functional, once it is predicted to gain under 4 meV more in the first or 8 meV in the second, and that gain is counted. One that runs out of steps may have up to 50 meV left. The size correction (after Kumagai and Oba) uses a static permittivity of 11.9.", "The remaining notes are on the crystal's structure and ground state.", "The gap in r²SCAN+rVV10 is typically 20 to 30% too narrow, by our tests."], "caution": "Some of these results are doubtful; see the notes after them.", "values": {"host_band_gap_eV": 2.81, "stable_charges": [3, 1, 0, -1], "transition_levels": [{"charges": "+3/+1", "above_valence_band_eV": 0.47, "below_conduction_band_eV": 2.34}, {"charges": "+1/0", "above_valence_band_eV": 0.55, "below_conduction_band_eV": 2.25}, {"charges": "0/-1", "above_valence_band_eV": 1.4, "below_conduction_band_eV": 1.41}]}, "structure": {"cell": {"a": 6.609}, "sites": [["Ba", "4a", 0, 0, 0], ["Se", "4b", 0.5, 0.5, 0.5]], "relaxed_in": "r²SCAN+rVV10", "starting_structure": "a measured one from the Crystallography Open Database"}, "ground_state": {"method": "r²SCAN+rVV10", "program": "our DFT code", "energy_above_hull_meV_per_atom": 0, "magnetic_order": "none"}, "notes_on_the_results": {"notes": ["VASP then ran HSE06 on five of the defect's structures and on the perfect cell, with the atoms held. Those are the states that were stable in r²SCAN or might become so, and the hybrid hasn't tested any other charge. The valence-band top is the perfect cell's highest level, moved by r²SCAN's step from its k-point to the true top, and the gap of 2.8 eV is HSE06's by our DFT code.", "As the Fermi level rises through the gap, the defect's charge goes from +3 to +1, then 0, then −1. (+3/+1) lies 0.47 eV above the valence-band top and 2.34 eV below the conduction-band bottom. It takes more than one electron at once (negative U), and there the charge +2 lies 0.83 eV higher. (+1/0) lies 0.55 eV above the valence-band top and 2.25 eV below the conduction-band bottom. (0/−1) lies 1.40 eV above the valence-band top and 1.41 eV below the conduction-band bottom.", "Counting from the valence-band top, the study from r²SCAN+rVV10's energies, in the same gap, has (+3/+1) at 0.24 eV; (+1/0) at 0.55 eV; (0/−1) at 1.37 eV.", "At a charge of −1, it has 6 Ba at 3.25 Å, where Se had 6 Ba at 3.30 Å. At a charge of 0, with one unpaired electron and 76% of the atoms' spin on one As, it has 6 Ba at 3.32 to 3.36 Å, where Se had 6 Ba at 3.30 Å. At a charge of +1, with two unpaired electrons and 76% of the atoms' spin on one As, it has 6 Ba at 3.44 Å, where Se had 6 Ba at 3.30 Å. At a charge of +3, it has 2 Se at 2.44 Å and 3 Ba at 3.04 to 3.26 Å, where Se had 6 Ba at 3.30 Å (of which 3 Ba are now 5.06 to 5.52 Å away), and lies 2.5 Å off the site, and one Ba atom has moved 0.9 Å away from the defect's site.", "Each charge's spin was chosen at a k-point that splits degenerate levels, and in PBEsol unless another came close there, so a higher one may be the true one. At a charge of +3 it has moved so far that it is really an interstitial beside a vacancy. Only the nearest neighbours are listed, so longer bonds may be left out.", "HSE06 often makes so wide a gap too narrow, by a few tenths of an eV or, in the widest, by over 2 eV, so levels may lie further from one edge or both than is given, and one just inside the true gap may be missed."]}, "run_times": {"this_property": ["Our DFT code, r²SCAN single point, 2 runs (2 atoms): 5 s (5×5×5 k-mesh) and 5 s (8×8×8 k-mesh) on 4 vCPUs (AMD EPYC).", "Our DFT code, r²SCAN single point with band energies, 4 runs (2 atoms): from 4 s (5×5×5 k-mesh, bands at 11 k-points) to 6 s (5×5×5 k-mesh, bands at 47 k-points) on 4 vCPUs (AMD EPYC), summing to 20 s.", "Our DFT code, HSE06 single point with band energies (2 atoms, 5×5×5 k-mesh, bands at 2 k-points): 10 s on 16 vCPUs (AMD EPYC).", "Our DFT code, r²SCAN DFPT Γ-point phonons, permittivity and Born charges with their ground state (2 atoms, 6×6×6 k-mesh, further k-points of its own for the field's response): 13 s on 4 vCPUs (AMD EPYC).", "pydefect, finite-size charge corrections, 26 runs: 2 to 3 s each on 4 vCPUs, summing to 59 s.", "Its runs, timed or not, include those on the perfect crystal, and the semilocal search for the defect's structures."]}}